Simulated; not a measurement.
{"formula": "LuPO4", "space_group": "I4_1/amd", "property": "relaxed structure and ground state", "method": {"name": "rev-vdW-DF2", "program": "VASP 6.6.1", "in_general": "The crystal is relaxed with density functional theory in VASP, a plane-wave PAW code, using rev-vdW-DF2, a nonlocal van der Waals functional, with spin. DFT starts from a learned potential's guess (PET-MAD or PET-OMat) where that lies near the starting structure, and from the starting structure too where the guess goes far. A few collinear magnetic orders are tried wherever a moment survives, and the relaxation keeps the starting symmetry unless such an order lowers it. All this is at 0 K, for perfectly ordered crystals, without zero-point energy, spin–orbit coupling or a Hubbard U. VASP gives the energies, forces and stresses, and our own optimiser moves the atoms and the cell, with the stress corrected for the finite cutoff."}, "values": {"volume_Å3_per_atom": 11.58, "density_g_per_cm3": 6.45, "formation_energy_eV_per_atom": -3.118, "band_gap_eV": 5.93, "least_direct_gap_eV": 5.93, "magnetic_order": "none"}, "structure": {"origin_choice": 2, "cell": {"a": 6.815, "c": 5.986}, "sites": [["Lu", "4a", 0, 0.75, 0.125], ["P", "4b", 0, 0.25, 0.375], ["O", "16h", 0, 0.0729, 0.2122]], "relaxed_in": "rev-vdW-DF2", "starting_structure": "a measured one from the Crystallography Open Database", "before_relaxation": {"space_group": "I4_1/amd", "origin_choice": 2, "cell": {"a": 6.79, "c": 5.956}, "sites": [["Lu", "4a", 0, 0.75, 0.125], ["P", "4b", 0, 0.25, 0.375], ["O", "16h", 0, 0.0723, 0.2163]]}}, "measured": ["Measured at 298 K: a = 6.790 Å and c = 5.956 Å (Patwe et al., American Mineralogist, 2009; COD 9013507). The relaxed volume is 1.2% larger. In the measured cell, the relaxed fractional coordinates put every atom within 0.03 Å of its measured place."], "notes_on_the_results": {"notes": ["Relaxed LuPO₄: space group I4_1/amd, 12 atoms in the primitive cell, 11.58 Å³ per atom, 6.45 g/cm³", "Neighbours: Lu has 8 O (4 at 2.26 and 4 at 2.35 Å) [distorted LuO₈ triangular dodecahedron]. P has 4 O at 1.55 Å. O has 1 P at 1.55 Å and 2 Lu at 2.26 and 2.35 Å. The shortest Lu–Lu distance is 3.72 Å.", "Formation energy: −3.118 eV per atom, from hcp Lu (space group P6_3/mmc), black P (space group Cmce; measured enthalpies usually start from red P or else from white P, which lies higher) and O₂ molecules.", "Magnetism: no moments survive from a start with parallel spins.", "Band gap (rev-vdW-DF2): 5.93 eV, direct, at Γ."]}, "run_times": {"this_calculation": ["VASP, rev-vdW-DF2 single point, 2 runs (12 atoms): 53 s (144 k-points) and 6.4 min (32 k-points, spin-polarised, light settings) on 16 vCPUs (AMD EPYC).", "The learned potential PET-OMat, finite-difference Hessian to precondition DFT's relaxation (12 atoms): 12 s on 4 vCPUs (Intel Xeon).", "VASP, rev-vdW-DF2 relaxation (12 atoms, 32 k-points, 4 steps): 5.1 min on 16 vCPUs (AMD EPYC).", "VASP, rev-vdW-DF2 single point with band energies (12 atoms, 4×4×4 k-mesh, bands at 53 k-points): 68 s on 16 vCPUs (AMD EPYC).", "Together these used 3.6 vCPU-hours."]}}